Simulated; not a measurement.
{"formula": "Zr8C3N3S2", "space_group": "P-3m1", "property": "Bader charges", "method": {"name": "r²SCAN, with Bader's analysis of the density", "program": "our DFT code", "known_error": "In our tests on over 100 crystals, our DFT code's and VASP's mean charges of an element differed by 0.01 e in the median, and by about 0.3 e at most, in perchlorates, where our DFT code's match a calculation with all the electrons."}, "notes": ["Sites are numbered by element in the order of the structure's list, and are given only where an element's atoms differ by 0.05 e or more.", "A Bader charge is not an oxidation state: in a salt it's usually smaller, and in an alloy it also counts how the atoms share the space.", "Our own script averages the atoms' charges, and gives any maximum of the density on a bond between two like atoms of a non-metal or metalloid to those atoms.", "Electrons between the atoms, as in an electride, count as an atom's unless the density has a maximum there."], "values": {"mean_charges_e": {"Zr": 1.88, "C": -2.08, "N": -1.98, "S": -1.42}, "charges_of_unlike_sites_e": {"Zr1": 1.86, "Zr2": 1.72, "Zr3": 1.94, "Zr4": 1.98, "N1": -1.94, "N2": -2.0}, "mean_basin_volumes_Å3": {"Zr": 12.2, "C": 14.6, "N": 13.0, "S": 20.9}}, "structure": {"cell": {"a": 3.353, "c": 22.795}, "sites": [["Zr", "2c", 0, 0, 0.172], ["Zr", "2c", 0, 0, 0.3343], ["Zr", "2d", "1/3", "2/3", 0.0574], ["Zr", "2d", "1/3", "2/3", 0.4412], ["C", "1a", 0, 0, 0], ["C", "2d", "1/3", "2/3", 0.8788], ["N", "1b", 0, 0, 0.5], ["N", "2d", "1/3", "2/3", 0.6116], ["S", "2d", "1/3", "2/3", 0.2544]], "relaxed_in": "r²SCAN", "starting_structure": "a calculated one from the Open Quantum Materials Database"}, "ground_state": {"method": "r²SCAN", "program": "our DFT code", "energy_above_hull_meV_per_atom": 82, "magnetic_order": "none"}, "run_times": {"this_property": ["Our DFT code, r²SCAN single point with Bader charges (16 atoms, 450 k-points): 14 s on 16 vCPUs (Intel Xeon)."]}}